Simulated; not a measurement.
{"series": "O, at the dangling bond that H160 leaves in a stack of Si₃N₄ on the polar faces of Al₀.₂₅Ga₀.₇₅N, and in stacks of the same bonding, by the channel's share of Al", "what_changes": "the channel's share of Al", "about": "These values are gathered from the members' own records, and the series may have further members that aren't given here. A pair of members is compared in the methods that have both. The methods disagree on it if two put it in opposite orders, each by more than any stated margin, and it's otherwise too close to tell if one is within that margin. Signs are counted likewise. A percentage is null where the mean size is within the margin. Agreement between methods doesn't show that they're right.", "quantities": [{"quantity": "the binding energy against the free atoms or radicals, in eV, with the Fermi level at mid-gap in the material that each member names", "methods_and_checks": [{"for": ["0%: a dangling bond on Ga, backed by three N, with GaN"], "about": "Plane-wave PAW DFT, with waves that fade out about a cutoff of 510 eV and end at 561, the one k-point (¼, ¼, ¼) and 0.01 eV of Gaussian smearing. The meta-GGA r²SCAN and the screened hybrid HSE06 each relaxed all the atoms, at a fixed lattice. The learned potential PET-MAD proposed the forms. Each defect is in its lowest held charge, and a group such as OH is whole unless a note says otherwise. A layer's band edges are calculated apart, in the same functional on a k-mesh, and lined up by the potential at its inner atoms. They are the bulk material's, and lack a thin layer's confinement, though a monolayer's are those of the lone sheet. A crystal's have r²SCAN's shift from spin–orbit coupling, which nothing else has, and a glass's lie in the tails of its bands. Against 10 measured activation energies of H₂'s reaction with dangling bonds and of the H's loss, with zero-point terms, HSE06 was 0.35 eV off on average (16% of their size). That missed our marks, but beat predicting no change between like cases. The others' mean misses were: HISS 0.36 eV (17%), r²SCAN 0.39 eV (18%). At the Si and Ge of a channel, its barriers counted from H₂ in the gas were on average 0.33 eV too low (21%), and its energies to free an H atom 0.48 eV too high (18%). Some of the measured barriers count from H₂ dissolved in the oxide, which could move that first error by 0.1 eV (6%) either way. Those are all in Si, SiGe, SiC or SiO₂, and no other material's, passivant's or step's energy was checked. r²SCAN's anharmonic X–H stretches were on average 2.6% from 12 measured ones, some of them on free surfaces. That failed our check, as it did no better between like cases than predicting no change. Against 10 measured levels of dangling bonds at Si and SiC under SiO₂, HSE06 was 0.58 eV off on average (28% of the gap). That failed our check, as it did no better between like cases than predicting no change. On Si its +1/0 levels were on average 0.31 eV too low (28%), and its 0/−1 levels 0.13 eV too high (12%). On SiC those of a C adatom over a second-layer C, which may not be the measured centre, were 2.01 eV too high (62%). On the hollow site, which was tried afterwards, its +1/0 level was 0.43 eV too low (13%), and its 0/−1 level 0.92 eV too high (28%). Against 46 measured levels of main-group defects in bulk crystals, placed in the middle of such stacks' channels, HSE06 gave a value for 43, and was 0.13 eV off on average (7% of the gap). That missed our marks, but beat predicting no change between like cases. Against 24 measured levels of transition metals placed likewise, HSE06 was 0.18 eV off on average (13% of the gap). That passed our check. Against 9 measured levels in insulators, which are less surely assigned, HSE06 gave a value for 7, and was 0.54 eV off on average (8% of the insulator's calculated gap), mostly too low. That missed our marks, but beat predicting no change between like cases. Against 36 measured valence offsets at insulators, HSE06 was 0.73 eV off on average (36% of their size), mostly too low. That missed our marks, but beat predicting no change between like cases. HSE06's isotropic hyperfine couplings were a median of 22% from 9 measured ones. That missed our marks, but beat predicting no change between like cases. For Si₃N₄ on the polar faces of GaN, the HSE06 barrier for holes from amorphous Si₃N₄ into GaN, at its (0001) face, is 0.10 eV (23%) over the median of 4 laboratories' measurements, which span 1.6 eV. For Si₃N₄ on the polar faces of GaN, the HSE06 barrier for holes from GaN into amorphous Si₃N₄, at its (000-1) face, is 0.51 eV (11% of the latter layer's calculated gap) under the median of 2 laboratories' measurements. At the nitride's K centre (a dangling bond on Si with three N behind it), HSE06 had the neutral's spin on that Si, as measured, at 6 of 6 sites, and the measured negative U at 2 of 6 sites (with no value at 1). The mean of its two levels was 1.22 eV too low (27% of the gap). This is no independent check. "}, {"for": ["25%: a dangling bond on Ga, backed by three N, with Al₀.₂₅Ga₀.₇₅N"], "about": "Plane-wave PAW DFT, with waves that fade out about a cutoff of 510 eV and end at 561, the one k-point (¼, ¼, ¼) and 0.01 eV of Gaussian smearing. The meta-GGA r²SCAN and the screened hybrid HSE06 each relaxed all the atoms, at a fixed lattice. The learned potential PET-MAD proposed the forms. Each defect is in its lowest held charge, and a group such as OH is whole unless a note says otherwise. A layer's band edges are calculated apart, in the same functional on a k-mesh, and lined up by the potential at its inner atoms. They are the bulk material's, and lack a thin layer's confinement, though a monolayer's are those of the lone sheet. A crystal's have r²SCAN's shift from spin–orbit coupling, which nothing else has, and a glass's lie in the tails of its bands. Against 10 measured activation energies of H₂'s reaction with dangling bonds and of the H's loss, with zero-point terms, HSE06 was 0.35 eV off on average (16% of their size). That missed our marks, but beat predicting no change between like cases. The others' mean misses were: HISS 0.36 eV (17%), r²SCAN 0.39 eV (18%). At the Si and Ge of a channel, its barriers counted from H₂ in the gas were on average 0.33 eV too low (21%), and its energies to free an H atom 0.48 eV too high (18%). Some of the measured barriers count from H₂ dissolved in the oxide, which could move that first error by 0.1 eV (6%) either way. Those are all in Si, SiGe, SiC or SiO₂, and no other material's, passivant's or step's energy was checked. r²SCAN's anharmonic X–H stretches were on average 2.6% from 12 measured ones, some of them on free surfaces. That failed our check, as it did no better between like cases than predicting no change. Against 10 measured levels of dangling bonds at Si and SiC under SiO₂, HSE06 was 0.58 eV off on average (28% of the gap). That failed our check, as it did no better between like cases than predicting no change. On Si its +1/0 levels were on average 0.31 eV too low (28%), and its 0/−1 levels 0.13 eV too high (12%). On SiC those of a C adatom over a second-layer C, which may not be the measured centre, were 2.01 eV too high (62%). On the hollow site, which was tried afterwards, its +1/0 level was 0.43 eV too low (13%), and its 0/−1 level 0.92 eV too high (28%). Against 46 measured levels of main-group defects in bulk crystals, placed in the middle of such stacks' channels, HSE06 gave a value for 43, and was 0.13 eV off on average (7% of the gap). That missed our marks, but beat predicting no change between like cases. Against 24 measured levels of transition metals placed likewise, HSE06 was 0.18 eV off on average (13% of the gap). That passed our check. Against 9 measured levels in insulators, which are less surely assigned, HSE06 gave a value for 7, and was 0.54 eV off on average (8% of the insulator's calculated gap), mostly too low. That missed our marks, but beat predicting no change between like cases. Against 36 measured valence offsets at insulators, HSE06 was 0.73 eV off on average (36% of their size), mostly too low. That missed our marks, but beat predicting no change between like cases. HSE06's isotropic hyperfine couplings were a median of 22% from 9 measured ones. That missed our marks, but beat predicting no change between like cases. For Si₃N₄ on the polar faces of Al₀.₂₅Ga₀.₇₅N, the HSE06 barrier for holes from Al₀.₂₅Ga₀.₇₅N into amorphous Si₃N₄, at its (0001) face, is 0.83 eV (19% of the latter layer's calculated gap) under one laboratory's measurement. For Si₃N₄ on the polar faces of Al₀.₂₅Ga₀.₇₅N, the HSE06 barrier for electrons from Al₀.₂₅Ga₀.₇₅N into amorphous Si₃N₄, at its (0001) face, is 0.70 eV (94%) over one laboratory's measurement. At the nitride's K centre (a dangling bond on Si with three N behind it), HSE06 had the neutral's spin on that Si, as measured, at 6 of 6 sites, and the measured negative U at 2 of 6 sites (with no value at 1). The mean of its two levels was 1.22 eV too low (27% of the gap). This is no independent check. "}], "members": [{"member": "0%: a dangling bond on Ga, backed by three N, with GaN", "note": "At mid-gap HSE06 has the charge +1 when bare, and −1 with the passivant. The stack was built round an H atom at this site, so a larger passivant may have less room than one that was there as the insulator grew. In HSE06 the passivant isn't only a cap, as it also bonds to other atoms: in charge −1, Si201. Such a charge's energies aren't those of one bond. Bare: In HSE06's charge −1 every held start rebonded, so that the defect left the site at which it was made, or spread into the glass. A level to a charge that stayed includes that rearrangement, which needn't be undone when the carrier returns.", "HSE06": 5.4, "HISS": 5.53, "r²SCAN": 6.1}, {"member": "25%: a dangling bond on Ga, backed by three N, with Al₀.₂₅Ga₀.₇₅N", "note": "At mid-gap HSE06 has the charge +1 when bare, and −1 with the passivant. The stack was built round an H atom at this site, so a larger passivant may have less room than one that was there as the insulator grew. In HSE06 the passivant isn't only a cap, as it also bonds to other atoms: in charge −1, Si201. Such a charge's energies aren't those of one bond. Bare: In HSE06's charge −1 every held start rebonded, so that the defect left the site at which it was made, or spread into the glass. A level to a charge that stayed includes that rearrangement, which needn't be undone when the carrier returns.", "HSE06": 5.49, "HISS": 5.62, "r²SCAN": 6.24}], "agreement": {"margin": 0.05, "all methods": {"on_each_member's_sign": {"agree": 2, "disagree": 0}, "on_each_pair's_order": {"agree": 1, "disagree": 0}}, "HISS against HSE06": {"on_each_member's_sign": {"agree": 2, "disagree": 0}, "on_each_pair's_order": {"agree": 1, "disagree": 0}, "mean_difference": 0.13, "mean_absolute_difference_as_percent_of_the_mean_size": 2.4, "mean_absolute_difference_in_changes_between_members_as_percent_of_their_mean_size": 0.0}, "r²SCAN against HSE06": {"on_each_member's_sign": {"agree": 2, "disagree": 0}, "on_each_pair's_order": {"agree": 1, "disagree": 0}, "mean_difference": 0.725, "mean_absolute_difference_as_percent_of_the_mean_size": 13.3, "mean_absolute_difference_in_changes_between_members_as_percent_of_their_mean_size": 55.6}}}, {"quantity": "the energy that passivation takes up, in eV, with atoms exchanged with their elements and the Fermi level at mid-gap in the material that each member names", "methods_and_checks": [{"for": ["0%: a dangling bond on Ga, backed by three N, with GaN"], "about": "Plane-wave PAW DFT, with waves that fade out about a cutoff of 510 eV and end at 561, the one k-point (¼, ¼, ¼) and 0.01 eV of Gaussian smearing. The meta-GGA r²SCAN and the screened hybrid HSE06 each relaxed all the atoms, at a fixed lattice. The learned potential PET-MAD proposed the forms. Each defect is in its lowest held charge, and a group such as OH is whole unless a note says otherwise. A layer's band edges are calculated apart, in the same functional on a k-mesh, and lined up by the potential at its inner atoms. They are the bulk material's, and lack a thin layer's confinement, though a monolayer's are those of the lone sheet. A crystal's have r²SCAN's shift from spin–orbit coupling, which nothing else has, and a glass's lie in the tails of its bands. Against 10 measured activation energies of H₂'s reaction with dangling bonds and of the H's loss, with zero-point terms, HSE06 was 0.35 eV off on average (16% of their size). That missed our marks, but beat predicting no change between like cases. The others' mean misses were: HISS 0.36 eV (17%), r²SCAN 0.39 eV (18%). At the Si and Ge of a channel, its barriers counted from H₂ in the gas were on average 0.33 eV too low (21%), and its energies to free an H atom 0.48 eV too high (18%). Some of the measured barriers count from H₂ dissolved in the oxide, which could move that first error by 0.1 eV (6%) either way. Those are all in Si, SiGe, SiC or SiO₂, and no other material's, passivant's or step's energy was checked. r²SCAN's anharmonic X–H stretches were on average 2.6% from 12 measured ones, some of them on free surfaces. That failed our check, as it did no better between like cases than predicting no change. Against 10 measured levels of dangling bonds at Si and SiC under SiO₂, HSE06 was 0.58 eV off on average (28% of the gap). That failed our check, as it did no better between like cases than predicting no change. On Si its +1/0 levels were on average 0.31 eV too low (28%), and its 0/−1 levels 0.13 eV too high (12%). On SiC those of a C adatom over a second-layer C, which may not be the measured centre, were 2.01 eV too high (62%). On the hollow site, which was tried afterwards, its +1/0 level was 0.43 eV too low (13%), and its 0/−1 level 0.92 eV too high (28%). Against 46 measured levels of main-group defects in bulk crystals, placed in the middle of such stacks' channels, HSE06 gave a value for 43, and was 0.13 eV off on average (7% of the gap). That missed our marks, but beat predicting no change between like cases. Against 24 measured levels of transition metals placed likewise, HSE06 was 0.18 eV off on average (13% of the gap). That passed our check. Against 9 measured levels in insulators, which are less surely assigned, HSE06 gave a value for 7, and was 0.54 eV off on average (8% of the insulator's calculated gap), mostly too low. That missed our marks, but beat predicting no change between like cases. Against 36 measured valence offsets at insulators, HSE06 was 0.73 eV off on average (36% of their size), mostly too low. That missed our marks, but beat predicting no change between like cases. HSE06's isotropic hyperfine couplings were a median of 22% from 9 measured ones. That missed our marks, but beat predicting no change between like cases. For Si₃N₄ on the polar faces of GaN, the HSE06 barrier for holes from amorphous Si₃N₄ into GaN, at its (0001) face, is 0.10 eV (23%) over the median of 4 laboratories' measurements, which span 1.6 eV. For Si₃N₄ on the polar faces of GaN, the HSE06 barrier for holes from GaN into amorphous Si₃N₄, at its (000-1) face, is 0.51 eV (11% of the latter layer's calculated gap) under the median of 2 laboratories' measurements. At the nitride's K centre (a dangling bond on Si with three N behind it), HSE06 had the neutral's spin on that Si, as measured, at 6 of 6 sites, and the measured negative U at 2 of 6 sites (with no value at 1). The mean of its two levels was 1.22 eV too low (27% of the gap). This is no independent check. "}, {"for": ["25%: a dangling bond on Ga, backed by three N, with Al₀.₂₅Ga₀.₇₅N"], "about": "Plane-wave PAW DFT, with waves that fade out about a cutoff of 510 eV and end at 561, the one k-point (¼, ¼, ¼) and 0.01 eV of Gaussian smearing. The meta-GGA r²SCAN and the screened hybrid HSE06 each relaxed all the atoms, at a fixed lattice. The learned potential PET-MAD proposed the forms. Each defect is in its lowest held charge, and a group such as OH is whole unless a note says otherwise. A layer's band edges are calculated apart, in the same functional on a k-mesh, and lined up by the potential at its inner atoms. They are the bulk material's, and lack a thin layer's confinement, though a monolayer's are those of the lone sheet. A crystal's have r²SCAN's shift from spin–orbit coupling, which nothing else has, and a glass's lie in the tails of its bands. Against 10 measured activation energies of H₂'s reaction with dangling bonds and of the H's loss, with zero-point terms, HSE06 was 0.35 eV off on average (16% of their size). That missed our marks, but beat predicting no change between like cases. The others' mean misses were: HISS 0.36 eV (17%), r²SCAN 0.39 eV (18%). At the Si and Ge of a channel, its barriers counted from H₂ in the gas were on average 0.33 eV too low (21%), and its energies to free an H atom 0.48 eV too high (18%). Some of the measured barriers count from H₂ dissolved in the oxide, which could move that first error by 0.1 eV (6%) either way. Those are all in Si, SiGe, SiC or SiO₂, and no other material's, passivant's or step's energy was checked. r²SCAN's anharmonic X–H stretches were on average 2.6% from 12 measured ones, some of them on free surfaces. That failed our check, as it did no better between like cases than predicting no change. Against 10 measured levels of dangling bonds at Si and SiC under SiO₂, HSE06 was 0.58 eV off on average (28% of the gap). That failed our check, as it did no better between like cases than predicting no change. On Si its +1/0 levels were on average 0.31 eV too low (28%), and its 0/−1 levels 0.13 eV too high (12%). On SiC those of a C adatom over a second-layer C, which may not be the measured centre, were 2.01 eV too high (62%). On the hollow site, which was tried afterwards, its +1/0 level was 0.43 eV too low (13%), and its 0/−1 level 0.92 eV too high (28%). Against 46 measured levels of main-group defects in bulk crystals, placed in the middle of such stacks' channels, HSE06 gave a value for 43, and was 0.13 eV off on average (7% of the gap). That missed our marks, but beat predicting no change between like cases. Against 24 measured levels of transition metals placed likewise, HSE06 was 0.18 eV off on average (13% of the gap). That passed our check. Against 9 measured levels in insulators, which are less surely assigned, HSE06 gave a value for 7, and was 0.54 eV off on average (8% of the insulator's calculated gap), mostly too low. That missed our marks, but beat predicting no change between like cases. Against 36 measured valence offsets at insulators, HSE06 was 0.73 eV off on average (36% of their size), mostly too low. That missed our marks, but beat predicting no change between like cases. HSE06's isotropic hyperfine couplings were a median of 22% from 9 measured ones. That missed our marks, but beat predicting no change between like cases. For Si₃N₄ on the polar faces of Al₀.₂₅Ga₀.₇₅N, the HSE06 barrier for holes from Al₀.₂₅Ga₀.₇₅N into amorphous Si₃N₄, at its (0001) face, is 0.83 eV (19% of the latter layer's calculated gap) under one laboratory's measurement. For Si₃N₄ on the polar faces of Al₀.₂₅Ga₀.₇₅N, the HSE06 barrier for electrons from Al₀.₂₅Ga₀.₇₅N into amorphous Si₃N₄, at its (0001) face, is 0.70 eV (94%) over one laboratory's measurement. At the nitride's K centre (a dangling bond on Si with three N behind it), HSE06 had the neutral's spin on that Si, as measured, at 6 of 6 sites, and the measured negative U at 2 of 6 sites (with no value at 1). The mean of its two levels was 1.22 eV too low (27% of the gap). This is no independent check. "}], "members": [{"member": "0%: a dangling bond on Ga, backed by three N, with GaN", "note": "At mid-gap HSE06 has the charge +1 when bare, and −1 with the passivant. The stack was built round an H atom at this site, so a larger passivant may have less room than one that was there as the insulator grew. In HSE06 the passivant isn't only a cap, as it also bonds to other atoms: in charge −1, Si201. Such a charge's energies aren't those of one bond. Bare: In HSE06's charge −1 every held start rebonded, so that the defect left the site at which it was made, or spread into the glass. A level to a charge that stayed includes that rearrangement, which needn't be undone when the carrier returns.", "HSE06": -2.68, "HISS": -3.0, "r²SCAN": -3.27}, {"member": "25%: a dangling bond on Ga, backed by three N, with Al₀.₂₅Ga₀.₇₅N", "note": "At mid-gap HSE06 has the charge +1 when bare, and −1 with the passivant. The stack was built round an H atom at this site, so a larger passivant may have less room than one that was there as the insulator grew. In HSE06 the passivant isn't only a cap, as it also bonds to other atoms: in charge −1, Si201. Such a charge's energies aren't those of one bond. Bare: In HSE06's charge −1 every held start rebonded, so that the defect left the site at which it was made, or spread into the glass. A level to a charge that stayed includes that rearrangement, which needn't be undone when the carrier returns.", "HSE06": -2.78, "HISS": -3.09, "r²SCAN": -3.41}], "agreement": {"margin": 0.05, "all methods": {"on_each_member's_sign": {"agree": 2, "disagree": 0}, "on_each_pair's_order": {"agree": 1, "disagree": 0}}, "HISS against HSE06": {"on_each_member's_sign": {"agree": 2, "disagree": 0}, "on_each_pair's_order": {"agree": 1, "disagree": 0}, "mean_difference": -0.315, "mean_absolute_difference_as_percent_of_the_mean_size": 11.5, "mean_absolute_difference_in_changes_between_members_as_percent_of_their_mean_size": 10.0}, "r²SCAN against HSE06": {"on_each_member's_sign": {"agree": 2, "disagree": 0}, "on_each_pair's_order": {"agree": 1, "disagree": 0}, "mean_difference": -0.61, "mean_absolute_difference_as_percent_of_the_mean_size": 22.3, "mean_absolute_difference_in_changes_between_members_as_percent_of_their_mean_size": 40.0}}}]}